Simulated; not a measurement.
{"material": "amorphous Sb₁₄Ga₁₀Te₅₉.₃Se₁₆.₇", "family": "chalcogenide glasses", "design": {"Ge": 0, "As": 0, "Sb": 14, "Si": 0, "Ga": 10, "chalcogens": {"Te": 78, "Se": 22}}, "nominal_atomic_percent": {"Sb": 14, "Ga": 10, "Te": 59.28, "Se": 16.72}, "method": "One small cell of this glass, which a learned potential quenched from the melt. r²SCAN-D3 in the DFT code relaxed the atoms without spin, in a cell whose volume the potential had set, and HSE06 was run on the result. A gap lies between a cell's highest filled and lowest empty levels at Γ. The gap without tail states leaves about four orbitals per hundred atoms out of each band. The formation energy is from the elements' crystals, with no correction. The quench is many orders of magnitude faster than any real melt's, and the glass has no hydrogen or pores, so a deposited film may be denser or lighter. This composition may crystallise or unmix when it is really melted. In tests r²SCAN-D3 lowered the potential's resting cells by 20 to 75 meV/atom, so the potential's structures are approximate. No glass with Sb and without Ge was compared with measurements. In such selenides this potential has given Sb four Se at 2.72 Å, where measured Ge–Ga–Sb–Se glasses have three at 2.58 Å, so this network may be its artefact.", "check_against_measurements": "None of these values has been checked against measurements.", "atoms_in_the_cell": {"Ga": 8, "Sb": 12, "Se": 14, "Te": 49}, "shows_crystalline_order": false, "formation_energy_ev_per_atom": -0.089, "r2scan_gap_ev": 0.383, "r2scan_gap_without_tail_states_ev": 0.901, "hse06_gap_ev": 0.633, "hse06_gap_without_tail_states_ev": 1.21, "relaxation": {"converged": true, "steps": 11, "energy_change_ev": -2.395, "largest_force_left_ev_per_angstrom": 0.063}, "structure_from_the_learned_potential": {"cubic_cell_side_angstrom": 14.053, "positions_angstrom": {"Ga": [[8.086, 3.477, 10.019], [10.56, 2.788, 0.645], [9.236, 9.175, 8.635], [1.894, 3.132, 5.405], [9.241, 9.47, 12.29], [12.191, 10.477, 10.634], [3.496, 6.604, 4.252], [7.715, 10.097, 1.389]], "Sb": [[6.633, 6.74, 10.015], [2.956, 7.635, 11.069], [5.119, 0.759, 10.093], [1.779, 12.987, 9.274], [5.526, 4.412, 2.548], [2.085, 5.632, 7.641], [0.577, 8.553, 3.932], [12.295, 8.741, 6.828], [5.366, 11.453, 8.057], [9.629, 0.248, 8.712], [8.423, 1.884, 3.938], [6.521, 0.964, 0.371]], "Se": [[10.903, 10.921, 8.648], [9.202, 0.989, 1.578], [2.655, 8.431, 5.491], [13.329, 6.816, 5.383], [4.551, 12.216, 10.434], [8.339, 8.242, 0.058], [11.32, 8.53, 11.665], [2.781, 1.359, 9.035], [5.801, 4.155, 9.776], [7.655, 9.475, 10.421], [12.152, 0.956, 9.274], [7.964, 9.466, 6.602], [0.451, 10.261, 9.93], [0.332, 3.797, 7.086]], "Te": [[9.691, 11.276, 2.719], [11.522, 7.549, 2.154], [2.03, 1.135, 2.127], [11.772, 2.29, 4.507], [9.143, 2.84, 7.678], [6.453, 11.702, 13.767], [1.7, 0.602, 4.806], [9.601, 8.436, 4.877], [11.273, 2.04, 12.307], [1.914, 4.723, 3.336], [0.02, 2.613, 12.656], [5.559, 1.56, 3.135], [5.078, 12.014, 3.564], [3.812, 0.496, 13.106], [13.762, 14.014, 1.103], [0.133, 7.906, 8.918], [11.919, 10.129, 1.295], [0.904, 13.254, 12.187], [5.575, 5.552, 5.569], [13.638, 10.778, 5.339], [8.001, 12.863, 4.834], [9.431, 5.843, 6.098], [3.363, 10.692, 13.983], [8.223, 1.244, 11.462], [13.825, 4.837, 11.028], [2.889, 11.816, 6.844], [9.187, 12.051, 12.752], [12.69, 6.162, 14.014], [6.038, 3.774, 13.716], [2.512, 4.802, 10.388], [2.57, 11.317, 2.499], [9.353, 5.464, 11.261], [13.482, 13.629, 7.614], [6.12, 9.302, 3.423], [8.935, 4.818, 0.131], [0.801, 9.464, 13.726], [5.331, 7.128, 12.482], [12.396, 3.756, 2.248], [12.28, 13.774, 3.515], [10.499, 13.17, 6.103], [1.342, 6.851, 0.426], [8.346, 4.822, 3.045], [6.389, 0.007, 7.5], [4.459, 7.59, 1.923], [4.193, 3.483, 6.771], [10.403, 6.753, 8.568], [12.157, 12.511, 12.25], [4.365, 8.007, 8.65], [3.108, 3.155, 13.377]]}}, "structure_relaxed_by_dft": {"cubic_cell_side_angstrom": 14.053, "positions_angstrom": {"Ga": [[7.916, 3.341, 10.065], [10.761, 2.818, 0.705], [9.174, 9.207, 8.729], [2.03, 3.012, 5.197], [9.085, 9.274, 12.336], [12.075, 10.45, 10.778], [3.692, 6.653, 4.321], [7.844, 10.197, 1.45]], "Sb": [[6.37, 6.787, 9.985], [2.686, 7.561, 10.926], [4.841, 0.988, 10.107], [1.582, 13.045, 8.951], [5.788, 4.533, 2.53], [1.955, 5.388, 7.408], [0.676, 8.175, 3.982], [12.218, 8.733, 6.731], [5.214, 11.578, 8.219], [9.851, 0.159, 8.735], [8.495, 1.918, 3.992], [6.896, 1.268, 0.275]], "Se": [[10.829, 10.916, 8.806], [9.328, 1.034, 1.624], [2.786, 8.495, 5.472], [13.363, 6.634, 5.645], [4.188, 12.256, 10.494], [8.142, 8.228, 0.183], [11.249, 8.415, 11.725], [2.642, 1.532, 8.88], [5.565, 3.727, 10.066], [7.473, 9.216, 10.416], [12.299, 0.965, 9.134], [7.852, 9.381, 6.743], [0.337, 10.437, 10.058], [0.399, 3.389, 6.93]], "Te": [[9.795, 11.08, 2.89], [11.88, 7.553, 2.308], [2.003, 1.262, 1.852], [11.628, 2.06, 4.548], [9.006, 2.718, 7.746], [6.635, 12.0, 14.003], [2.196, 0.524, 4.475], [9.352, 8.173, 5.083], [11.287, 1.992, 12.305], [2.125, 4.824, 3.297], [0.129, 2.239, 12.623], [5.628, 1.669, 3.073], [4.851, 12.089, 3.124], [3.953, 0.872, 12.97], [13.69, 13.953, 1.253], [0.299, 8.361, 8.599], [11.857, 10.161, 1.274], [0.633, 13.346, 12.235], [5.734, 5.533, 5.589], [13.525, 10.541, 5.022], [7.89, 13.25, 5.08], [9.552, 5.72, 6.5], [2.915, 10.843, 13.802], [8.397, 1.297, 11.656], [13.635, 4.387, 10.881], [2.794, 11.747, 6.795], [8.825, 11.895, 12.267], [12.878, 6.16, 0.139], [6.383, 4.172, 13.677], [2.268, 4.761, 10.246], [2.383, 11.179, 2.479], [9.15, 5.457, 11.101], [13.503, 13.85, 7.173], [6.179, 9.51, 3.467], [9.404, 5.026, 0.247], [0.657, 9.355, 13.427], [5.053, 7.308, 12.438], [12.513, 3.67, 2.465], [12.432, 13.567, 3.656], [10.505, 13.035, 6.181], [1.512, 6.861, 0.357], [8.583, 5.044, 2.957], [6.376, 0.101, 7.686], [4.819, 7.613, 2.075], [4.17, 3.551, 6.797], [10.557, 6.856, 8.904], [12.05, 12.474, 12.513], [4.155, 7.937, 8.581], [3.602, 3.55, 13.442]]}}, "run_times": ["a learned potential's quench at 0.5 K/ps in LAMMPS, 4 melts to a run, 4 runs (400 to 401 atoms): 5,870 to 5,955 s each on 4 vCPUs (AMD EPYC).", "a learned potential's quench of 6 small cells in LAMMPS (83 atoms): 280 s on 4 vCPUs (AMD EPYC).", "r²SCAN-D3 relaxation, 6 runs (77 to 83 atoms): 242 to 590 s each on 16 vCPUs (AMD EPYC, Intel Xeon).", "r²SCAN-D3 single point, 6 runs (77 to 83 atoms): 12 to 34 s each on 16 vCPUs (AMD EPYC, Intel Xeon).", "HSE06 single point, 6 runs (77 to 83 atoms): 27 to 60 s each on 16 vCPUs (AMD EPYC, Intel Xeon)."]}